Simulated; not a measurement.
{"formula": "V2Te2O9", "space_group": "P2_1/c", "property": "point defect", "of": {"defect": "V vacancy", "site": ["V", "4e", 0.2915, 0.537, 0.2645]}, "method": {"name": "HSE06 supercell at one k-point, with the atoms held where r²SCAN left them after a search in PBEsol, and corrected for its size", "program": "VASP 6.6.1, with our DFT code for the band gap and the permittivities, and pydefect 0.10.1 for the correction"}, "notes": ["The remaining notes are on the crystal's structure and ground state.", "In our tests on thirteen oxides of pentavalent V, the gap in r²SCAN was from 13% narrower than the measured one to 30% wider, and more often wider."], "caution": "Some of these results are doubtful; see the notes after them.", "structure": {"cell": {"a": 7.23, "b": 9.583, "c": 10.112, "beta": 93.96}, "sites": [["V", "4e", -0.0012, 0.249, 0.0397], ["V", "4e", 0.2915, 0.537, 0.2645], ["Te", "4e", 0.1377, 0.0205, 0.2881], ["Te", "4e", 0.4565, 0.2207, 0.5623], ["O", "4e", 0.0727, 0.6378, 0.57], ["O", "4e", 0.0611, 0.6394, 0.3058], ["O", "4e", 0.0951, 0.0601, 0.6739], ["O", "4e", 0.1695, 0.1512, 0.4292], ["O", "4e", 0.1906, 0.6417, 0.9498], ["O", "4e", 0.2435, 0.1963, 0.125], ["O", "4e", 0.3472, 0.0422, 0.8983], ["O", "4e", 0.4081, 0.7024, 0.2802], ["O", "4e", 0.4452, 0.0418, 0.6433]], "relaxed_in": "r²SCAN", "starting_structure": "a measured one from the Crystallography Open Database"}, "values": {"stable_charges": null, "transition_levels": null}, "ground_state": {"method": "r²SCAN", "program": "our DFT code", "energy_above_hull_meV_per_atom": 0, "magnetic_order": "none"}, "notes_on_the_results": {"notes": ["Charges from +3 to −5 were calculated, in a supercell of 104 atoms whose images lie 12.0 Å apart. There, at one mean-value k-point, away from Γ, VASP relaxed 76 defect structures with PBEsol, and then, with r²SCAN, the best at each charge that the defect held. A relaxation stops, often at its first step in the second functional, once it is predicted to gain under 4 meV more in the first or 8 meV in the second, and that gain is counted. One that runs out of steps may have up to 50 meV left. The size correction (after Kumagai and Oba) uses a static permittivity of 14 to 22 by axis. Of two sites it is on the one that is lowest at a charge of −5, by 0.02 eV in PBEsol. Its other charges were started only there, and on another site its levels may differ.", "VASP then ran HSE06 on nine of the defect's structures and on the perfect cell, with the atoms held. Those are the states that were stable in r²SCAN or might become so, and the hybrid hasn't tested any other charge. The valence-band top is the perfect cell's highest level, moved by r²SCAN's step from its k-point to the true top, and the gap of 3.2 eV is HSE06's by our DFT code. These values leave out spin–orbit coupling, which hardly changes the ground state's gap.", "Its levels in HSE06 aren't settled, since not every run finished soundly.", "Counting from the valence-band top, the study from r²SCAN's energies, in the same gap, has (+3/+2) at 0.02 eV; (+2/0) at 1.27 eV; (0/−3) at 1.78 eV; (−3/−5) at 2.40 eV. Not all of that study's levels are settled.", "These further numbers aren't settled. By HSE06's own states, at +2, +1, 0, −1, −2, −3, −4 and −5, (+2/0) lies 1.35 eV above the valence-band top, (0/−3) lies 1.31 eV below the conduction-band bottom and (−3/−5) lies 0.56 eV below the conduction-band bottom."], "on_the_method": {"known_error": "This sort of defect wasn't checked systematically, but donors' levels deeper than 0.1 eV were 0.3 eV from measured ones on average, and anion vacancies' 0.5 eV."}}, "run_times": {"this_property": ["Our DFT code, r²SCAN single point (52 atoms, 16 k-points): 13 s on 16 vCPUs (AMD EPYC).", "Our DFT code, HSE06 single point with band energies (52 atoms, 16 k-points, bands at 3 k-points): 6.9 min on 32 vCPUs (AMD EPYC).", "Our DFT code, r²SCAN single point with band energies (52 atoms, 36 k-points, bands at 4 k-points): 22 s on 16 vCPUs (AMD EPYC).", "Our DFT code, r²SCAN DFPT Γ-point phonons, permittivity and Born charges with their ground state (52 atoms, 24 k-points, further k-points of its own for the field's response): 5.8 min on 16 vCPUs (AMD EPYC).", "pydefect, finite-size charge corrections, 96 runs: 2 to 3 s each on 4 vCPUs, summing to 3.5 min.", "Its runs, timed or not, include those on the perfect crystal, and the semilocal search for the defect's structures."]}}